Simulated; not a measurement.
{"property": "binding energies and charge levels of a defect pair", "host": "bixbyite In₂O₃", "formula": "In2O3", "space_group": "Ia-3", "defect": "Hf on a site of In next to Zr on a site of In", "symbol": "Hf_In–Zr_In", "method": "The defects' values and the gaps are calculated by DFT, and not measured. The main ones are the hybrid HSE06's, with PBE0's and r²SCAN's beside them where those were obtained. The program is the DFT code, a plane-wave PAW code, at 420 eV, with one mean-value k-point in each supercell. In every functional the cell is held at r²SCAN's lattice, and the host's sites and the distances between them are r²SCAN's. At each charge r²SCAN relaxed many starts in the small cell (sites, bonds made or broken, spins and random moves), and the best of those in the main cell. HSE06 then relaxed the best few at the charges that might be stable, with further starts where a carrier might settle on one atom. PBE0, whose gap is wider, relaxed HSE06's lowest states again. Charged cells have Kumagai and Oba's correction (Phys. Rev. B 89, 195205), by our own code, with the static permittivity. Band edges are the perfect crystal's in the same functional, a hybrid's from a coarse mesh plus r²SCAN's change to a fine one, and they aren't shifted to the measured gap. As a check of the size, r²SCAN's lowest structures were relaxed again in the large cell. There is no spin–orbit coupling, dispersion term or vibrational energy. Each run's spin is collinear and fixed. Open shells with no net spin were tried only on dangling bonds in a covalent crystal, or where some moments had turned over by themselves. Holes on separate anions were mostly tried only with parallel spins, so their net spin is undecided.", "known_error": "Against 60 measured levels of pairs, most of them in Si and none a deep one in an oxide, this method's HSE06 missed by 0.09 eV on average and by at most 0.42, so close levels or spins may be in the wrong order, and 14 of the 60 came out metastable or at or beyond a band's edge. Against 18 measured binding energies HSE06 missed by 0.21 eV on average and by at most 0.74, nearly always binding too strongly. Other functionals' values weren't checked against measurements. Levels in wide-gap oxides and nitrides are probably less sure, since they move with the share of exact exchange. The large cell moved about 95% of r²SCAN's levels and bindings by 0.09 eV or less, though it tends to move a layered host's further. Searching 61 defects again, with three times the random moves, found a lower state in HSE06 for 5 of them, by 0.2 to 0.5 eV, and at 7 of 183 stable charges.", "definitions": "The two parts are nearest neighbours of their kinds of site, and an interstitial lies beside its partner or on an atom beside it. A binding energy is the separate parts' energy less the pair's, so it's positive where they attract. At a fixed charge the parts share it in the cheapest way that their counted states allow, which may leave a hole (h⁺) or an electron (e⁻) to the crystal. At a given Fermi level each has its own stable charge, and electrons come and go at that level. A neutral defect is the lowest of its neutral state and its charged ones with their carriers given to the crystal, at the band's edge or self-trapped. Each charge has the lowest sites, shape and spin that were found for it, so a level may join states on unlike sites. Levels are thermodynamic. Stable charges, structures and unlabelled values are HSE06's. A level at or just beyond an edge is of a localised state, and may lie inside the real gap, above all where HSE06's is too narrow. Another functional's values are for the same charges, from its own valence band, and may lie outside its own gap. They're left out where no such state was obtained in it, or its lowest isn't counted. A state isn't counted if a carrier has over 30% of its weight spread on the far half of the atoms, so shallow, hydrogen-like levels are missing, and such a donor or acceptor shows as charged across the gap. Nor is one in which the host breaks down at an extreme charge, by joining its anions with more holes than the parts bring or by further atoms leaving their sites, though most that have a milder charge's shape do count, as do most pairs with v_O at +2. Such states weren't searched in full. A state's energy is its cell's less the perfect cell's, with its electrons exchanged at the valence band's top and no reservoir for its atoms. Its nearest atoms are in Å from its middle. An atom's moment is the spin in its share of the cell, which can be a neighbour's dangling bond's. A small v is a vacancy.", "band_gap_eV": {"HSE06": 2.6, "PBE0": 3.3, "r2SCAN": 1.66}, "binding_energies": {"at_fixed_charge": [{"reaction": "Hf_In(+1) + Zr_In(+1) → Hf_In–Zr_In(+2)", "binding_eV": {"HSE06": -0.28, "PBE0": -0.28, "r2SCAN": -0.28, "r2SCAN_in_the_large_cell": -0.28}}], "by_fermi_level_in_HSE06": [{"fermi_level": "the host's own trapped hole's", "reaction": "Hf_In(+1) + Zr_In(+1) → Hf_In–Zr_In(+2)", "binding_eV": {"HSE06": -0.28}}, {"fermi_level": "mid-gap", "reaction": "Hf_In(+1) + Zr_In(+1) → Hf_In–Zr_In(+2)", "binding_eV": {"HSE06": -0.28}}, {"fermi_level": "the conduction band's bottom", "reaction": "Hf_In(+1) + Zr_In(+1) → Hf_In–Zr_In(+2)", "binding_eV": {"HSE06": -0.28}}], "between_neutral_defects_in_HSE06": {"binding_eV": {"HSE06": -0.28}, "with_their_carriers_in_the_crystal": ["Hf_In–Zr_In(+2)", "Hf_In(+1)", "Zr_In(+1)"]}, "further_apart_in_r2SCAN": {"charge": 2, "about": "Some pairings beyond nearest neighbours, on the nearest pair's kinds of site, each relaxed once at its spin, with no search. A negative energy means that it's bound more strongly.", "pairings": [{"sites_apart_Å": 5.08, "energy_above_the_nearest_pair_eV": {"r2SCAN": 0.0}}, {"sites_apart_Å": 5.13, "energy_above_the_nearest_pair_eV": {"r2SCAN": -0.01}}, {"sites_apart_Å": 5.13, "energy_above_the_nearest_pair_eV": {"r2SCAN": 0.0}}]}}, "stable_charges_in_HSE06": [2], "charge_transition_levels": [], "parts_alone": {"Hf_In": {"stable_charges_in_HSE06": [1], "charge_transition_levels": []}, "Zr_In": {"stable_charges_in_HSE06": [1], "charge_transition_levels": []}}, "states": [{"method": "HSE06", "charge": 2, "stable_for_fermi_levels_eV": [0.0, 2.6], "net_spin_μB": 0, "structure": "One Hf lies on a 6-fold site of In, with 6 O at 2.05 to 2.20 Å. One Zr lies on a 6-fold site of In, with 6 O at 2.04 to 2.23 Å. Those two atoms are 3.39 Å apart.", "energy_eV": {"HSE06": -8720.197}, "of_which_Kumagai_Oba_correction_eV": 0.767, "nearest_atoms": ["Hf 1.10 -1.28 -0.17", "Zr -1.10 1.28 0.17", "O -1.99 2.32 -1.34", "O 2.59 -2.18 0.89", "O 2.58 -0.35 -1.26", "O 0.40 -2.54 -1.67", "O 0.19 2.74 0.89", "O -0.14 0.15 -1.30", "O -2.34 -0.25 0.89", "O 0.38 0.04 1.29", "O -2.50 2.43 1.37", "O -0.10 -2.66 1.00"], "next_state_found": {"method": "HSE06", "higher_by_eV": {"HSE06": 0.03}, "net_spin_μB": 0, "structure": "One Zr lies on a 6-fold site of In, with 6 O at 2.06 to 2.18 Å. One Hf lies on a 6-fold site of In, with 6 O at 2.06 to 2.17 Å. Those two atoms are 3.87 Å apart."}}], "search": {"charges_tried": [0, 1, 2], "r2SCAN_relaxations_in_the_small_cell": 159, "r2SCAN_relaxations_in_the_main_cell": 6, "HSE06_relaxations": 3}, "host_crystal": {"lattice": "relaxed in r²SCAN", "primitive_cell_Å": ["5.0785 5.0785 5.0785", "5.0785 -5.0785 -5.0785", "-5.0785 5.0785 -5.0785"], "atoms_Å": ["In 0.0000 0.0000 0.0000", "In 0.0000 5.0785 0.0000", "In 0.0000 0.0000 -5.0785", "In 5.0785 0.0000 0.0000", "In -2.1945 5.0785 -2.5393", "In 7.2731 0.0000 -2.5393", "In 2.1945 0.0000 -2.5393", "In 2.8840 5.0785 -2.5393", "In 2.5393 2.8840 0.0000", "In 2.5393 2.1945 -5.0785", "In 7.6178 2.1945 0.0000", "In -2.5393 2.8840 -5.0785", "In 0.0000 2.5393 -7.2731", "In 5.0785 2.5393 2.1945", "In 5.0785 2.5393 -2.8840", "In 0.0000 2.5393 -2.1945", "O 0.9685 1.4232 -3.7361", "O 4.1100 3.6553 -1.3424", "O -0.9685 3.6553 -3.7361", "O 6.0471 1.4232 -1.3424", "O 0.9685 8.7339 -1.3424", "O 4.1100 -3.6553 -3.7361", "O -0.9685 6.5017 -1.3424", "O 6.0471 -1.4232 -3.7361", "O 1.3424 6.0471 -3.6553", "O 3.7361 -0.9685 -1.4232", "O 1.3424 4.1100 -1.4232", "O 3.7361 0.9685 -3.6553", "O 3.7361 6.0471 3.6553", "O 1.3424 -0.9685 -8.7339", "O 3.7361 4.1100 1.4232", "O 1.3424 0.9685 -6.5017", "O 1.4232 6.4210 0.9685", "O 3.6553 -1.3424 -6.0471", "O 3.6553 6.4210 -0.9685", "O 1.4232 -1.3424 -4.1100", "O 3.6553 3.7361 -4.1100", "O 1.4232 1.3424 -0.9685", "O 1.4232 3.7361 -6.0471", "O 3.6553 1.3424 0.9685"], "static_permittivity_in_r2SCAN_xx_yy_zz": [10.5, 10.5, 10.5], "supercells": {"small": {"atoms": 80, "nearest_image_Å": 10.2}, "main": {"atoms": 160, "nearest_image_Å": 14.4, "matrix": [[-1, 1, 0], [-1, -1, -2], [-1, -2, -1]], "k_point": [-0.02, 0.52, -0.25]}, "large": {"atoms": 320, "nearest_image_Å": 17.6}}}, "notes_on_the_results": {"notes_with_values_in_HSE06_unless_they_name_another_method": ["In HSE06 the host traps a hole by itself, 0.11 eV from the band's edge, so a further one that a defect holds no more than 0.05 eV deeper isn't counted."]}, "run_times": ["search of many r²SCAN relaxations, four at a time, in the small cell, 7 runs (80 atoms): 310 to 1,263 s each on 16 vCPUs (AMD EPYC).", "r²SCAN relaxation, in the main cell, 11 runs: 64 to 141 s each on 8 vCPUs (AMD EPYC).", "HSE06 band edges, in the primitive cell (40 atoms): 15 s on 32 vCPUs (AMD EPYC).", "r²SCAN band edges, in the primitive cell, 2 runs (40 atoms): 7 to 12 s each on 32 vCPUs (AMD EPYC).", "HSE06 relaxation, in the main cell, 4 runs: 6 to 7 s each on one H100.", "r²SCAN relaxation, in the large cell: 54 s on 32 vCPUs (AMD EPYC).", "r²SCAN relaxation, in the large cell: 7 s on one H100.", "PBE0 relaxation, in the main cell, 2 runs: 7 s each on one H100.", "PBE0 band edges, in the primitive cell (40 atoms): 12 s on 32 vCPUs (AMD EPYC)."]}